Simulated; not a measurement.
{"property": "segregation of a dopant, solute or vacancy to a planar fault", "host": "Ti", "host_structure": "hcp", "fault": "I2 stacking fault on (0 0 0 1)", "guest": "Co on a site of Ti", "series": ["Guests on sites of Ti at the I2 stacking fault on (0 0 0 1) in hcp Ti"], "definition": "A segregation energy is that of the cell with the guest at a site, less that with it at the reference, 10.5 Å from the fault's middle. A negative one means that the fault binds the guest.", "method": "r²SCAN in our DFT code, with plane waves and PAW, in a fixed periodic cell of 120 sites, in which the faults lie 23 Å apart and the guest 10.2 Å from its images. The learned potential PET-MAD, which knows no charge, relaxed 15 starts, with the guest or its neighbours pushed off each site. r²SCAN relaxed every atom, from each ideal site and from a form off it, keeping each start's symmetry. The plane waves faded out smoothly about a cutoff of 510 eV, with Gaussian smearing of 0.2 eV, and energies are taken to zero width. It was relaxed on 3×3×1 k-points, and its energy is on 6×6×2. Our DFT code's search for lower electronic states ran on each final structure, on the coarser mesh, and included magnetic ones. PBEsol and RPBE repeated the main sites as single points on r²SCAN's structures, at 390 and 390 eV. The structures were scaled by 0.989 for PBEsol and 1.011 for RPBE, which brings the pure host to that functional's own volume. There is no spin–orbit coupling, and no vibration or temperature. Neighbours are listed out to 3.51 Å, or to 1.22 times the nearest one's distance if that is more.", "known_errors": "No segregation energy has been checked directly. The changes that they imply in an intrinsic fault's energy missed their check against four measured alloys of Cu and Ag, with 5 to 10% of solute: all fell, as measured, but the median error was 75% (8 mJ/m²), and the three of Cu fell too far. Wider or longer cells, or denser k-meshes, moved the energies of ten substitutional solutes in nonmagnetic elemental metals by 0.005 eV (5%) on average, and at most by 0.02. Larger cells weren't tried in compounds. A search with three times the starts and no symmetry changed one of 13 cases drawn at random, none of them an interstitial, by over 0.01 eV. That was Ni in TiN, by 0.06, which can leave its site in several directions. A metal's expansion is an estimate, corrected by the finer mesh's stress and a guessed stiffness, and can differ by 0.05 Å from its relaxed structure's.", "doubts": ["Some of these results are doubtful; see the notes after them."], "segregation_energy_on_the_site_nearest_the_fault's_middle_eV": {"r2SCAN": -0.218, "PBEsol": 0.006, "RPBE": -0.061}, "agreement": "A method is within 0.01 of zero, so the sign is unsure. They span 0.224, or 236% of their mean size.", "sites": [{"height_ang": -1.17, "segregation_energy_eV": {"r2SCAN": -0.218, "PBEsol": 0.006, "RPBE": -0.061}, "r2SCAN": {"without_the_guest": {"stacking": "cubic", "neighbours_ang": "3 Ti at 2.888, 3 Ti at 2.895, 6 Ti at 2.936"}, "neighbours_ang": "6 Ti at 2.855, 6 Ti at 2.923", "move_off_the_site_ang": 0.02, "moment_muB": 1.85, "segregation_on_the_coarser_mesh_eV": -0.195}}, {"height_ang": -3.51, "segregation_energy_eV": {"r2SCAN": -0.158, "PBEsol": -0.156, "RPBE": -0.121}, "r2SCAN": {"without_the_guest": {"stacking": "hexagonal", "neighbours_ang": "3 Ti at 2.883, 3 Ti at 2.888, 6 Ti at 2.936"}, "neighbours_ang": "2 Ti at 2.655, 2 Ti at 2.699, 2 Ti at 2.726, 2 Ti at 2.984, 1 Ti at 3.053, 1 Ti at 3.068, 2 Ti at 3.136", "move_off_the_site_ang": 0.34, "moment_muB": 1.53, "segregation_on_the_coarser_mesh_eV": -0.144}}, {"height_ang": -5.84, "segregation_energy_eV": {"r2SCAN": -0.01}, "r2SCAN": {"without_the_guest": {"stacking": "hexagonal", "neighbours_ang": "3 Ti at 2.868, 3 Ti at 2.883, 6 Ti at 2.936"}, "neighbours_ang": "2 Ti at 2.637, 2 Ti at 2.717, 2 Ti at 2.724, 2 Ti at 2.961, 1 Ti at 3.036, 1 Ti at 3.046, 2 Ti at 3.161", "move_off_the_site_ang": 0.35, "moment_muB": 1.55, "segregation_on_the_coarser_mesh_eV": -0.011}}, {"height_ang": -8.16, "segregation_energy_eV": {"r2SCAN": 0.005}, "r2SCAN": {"without_the_guest": {"stacking": "hexagonal", "neighbours_ang": "3 Ti at 2.868, 3 Ti at 2.876, 6 Ti at 2.936"}, "neighbours_ang": "2 Ti at 2.630, 2 Ti at 2.716, 2 Ti at 2.720, 2 Ti at 2.960, 1 Ti at 3.038, 1 Ti at 3.046, 2 Ti at 3.165", "move_off_the_site_ang": 0.36, "moment_muB": 1.55, "segregation_on_the_coarser_mesh_eV": 0.008}}, {"height_ang": -10.48, "role": "the reference", "stands_at_eV": 0.0, "r2SCAN": {"without_the_guest": {"stacking": "hexagonal", "neighbours_ang": "3 Ti at 2.871, 3 Ti at 2.876, 6 Ti at 2.936"}, "neighbours_ang": "2 Ti at 2.624, 4 Ti at 2.720, 2 Ti at 2.958, 2 Ti at 3.047, 2 Ti at 3.168", "move_off_the_site_ang": 0.36, "moment_muB": 1.55}}], "change_in_the_fault's_energy_for_each_percent_of_those_sites_mJ_per_m2": {"about": "It's an estimate for dilute guests spread at random, with no segregation. One part sums the energies on the 6 atomic planes of Ti nearest the fault, and is uncertain by about 0.6, from the reference alone. The other is from the fault's own stress, as each per cent changes the lattice by −0.125%, taken as alike along all axes.", "r2SCAN": -17.6, "its_parts": {"from_the_sites": -16.6, "from_the_lattice": -1.0}}, "relaxation_volume_at_the_reference_from_the_cell's_pressure_r2SCAN_ang3": -6.5, "clean_fault_r2SCAN": {"energy_mJ_per_m2": 343, "expansion_along_the_normal_ang": 0.08, "volume_for_each_site_ang3": 17.38}, "perfect_crystal_r2SCAN": {"space_group": "P6_3/mmc (194)", "unstrained_cell_to_which_the_indices_refer": {"a_ang": 2.936, "b_ang": 2.936, "c_ang": 4.639, "alpha": 90.0, "beta": 90.0, "gamma": 120.0}, "bulk_modulus_at_fixed_shape_and_sites_GPa": 117}, "structures_r2SCAN": {"about": "The atoms are those nearest the guest, in Å from it, with z along the fault's normal.", "cell_ang": [[8.808, -5.085, 0.0], [0.0, 10.17, 0.0], [-1.468, -0.848, 23.278]], "at_a_height_of_-1.17_ang": ["Co 0.000 0.000 0.000", "Ti -1.417 -0.818 -2.337", "Ti 1.417 -0.818 -2.338", "Ti 0.000 1.636 -2.338", "Ti 0.001 -1.682 2.307", "Ti -1.457 0.842 2.307", "Ti 1.462 0.844 2.305", "Ti -1.460 -2.531 -0.030", "Ti -2.922 0.001 -0.030", "Ti 1.463 2.530 -0.029", "Ti 2.923 0.002 -0.029", "Ti 1.461 -2.531 -0.029", "Ti -1.462 2.531 -0.029", "Ti -2.960 -1.709 2.347", "Ti 2.965 -1.709 2.348", "Ti 0.002 3.422 2.348", "Ti 0.000 -3.428 -2.371", "Ti -2.968 1.714 -2.371", "Ti 2.970 1.714 -2.371", "Ti 0.000 0.000 -4.649", "Ti 1.463 -0.841 4.630", "Ti 0.003 1.688 4.630", "Ti -1.461 -0.843 4.632", "Ti -1.468 -4.209 2.320", "Ti -4.379 0.833 2.320", "Ti 1.473 -4.208 2.320", "Ti -2.908 3.380 2.320", "Ti 2.940 -3.369 -2.341", "Ti 4.387 -0.861 -2.341", "Ti -1.448 4.230 -2.341"], "at_the_reference": ["Co 0.000 0.000 0.000", "Ti -2.619 -0.142 -0.003", "Ti -1.188 2.341 -0.003", "Ti 0.331 1.471 -2.262", "Ti -1.109 -1.022 -2.263", "Ti 0.330 1.474 2.262", "Ti -1.111 -1.024 2.263", "Ti 1.815 2.336 -0.004", "Ti -1.116 -2.740 -0.004", "Ti 1.743 -1.007 -2.286", "Ti 1.744 -1.007 2.288", "Ti 3.166 -0.123 -0.004", "Ti 1.689 -2.681 -0.004", "Ti -2.641 1.525 2.319", "Ti -2.641 1.525 -2.320", "Ti 3.279 1.532 2.336", "Ti 0.313 -3.606 2.337", "Ti 3.280 1.532 -2.338", "Ti 0.313 -3.606 -2.338", "Ti 0.315 -0.182 4.573", "Ti 0.318 -0.183 -4.583", "Ti -4.124 2.380 -0.004", "Ti -4.078 -1.020 -2.307", "Ti -4.079 -1.020 2.307", "Ti -1.155 4.042 2.308", "Ti -1.155 4.042 -2.308", "Ti -4.071 -2.721 -0.003", "Ti 0.321 4.885 -0.004", "Ti -2.607 -3.556 2.320", "Ti 1.777 4.036 -2.320"]}, "notes_on_the_results": {"doubts": ["r²SCAN in VASP gave no result, as its run crashed, or ran out of time or memory.", "The lowest form found isn't the same at every site, so a lower one may have been missed at some.", "The guest lies 0.36 Å off its site at the reference, and not every direction was tried at each site. ", "In PBEsol the largest moments at the main sites are 0, 1.0 and 0 μB, unlike r²SCAN's, so its energies are of another magnetic state.", "r²SCAN gave the host's atoms moments of up to 0.47 μB, though it isn't a magnet. It tends to overstate metals' magnetism."]}, "run_times": ["r²SCAN relaxation of the perfect crystal, in our DFT code (2 atoms): 17 s on 8 vCPUs (AMD EPYC).", "r²SCAN relaxation of a fault, with single points of it and of the perfect crystal, in our DFT code (10 atoms): 127 s on 16 vCPUs (AMD EPYC).", "a search of a guest's sites and forms on the learned potential PET-MAD (120 atoms): 34 s on 16 vCPUs (Intel Xeon).", "r²SCAN runs of the wide cell without a guest, in our DFT code, 2 runs (120 atoms): 142 to 194 s each on 16 vCPUs (AMD EPYC, Intel Xeon 6975P-C).", "r²SCAN relaxation and single point of a guest at one site, in our DFT code, 10 runs (120 atoms): 126 to 243 s each on one H100.", "PBEsol search for the perfect crystal's volume, in our DFT code (2 atoms): 5 s on 8 vCPUs (AMD EPYC).", "PBEsol single points on r²SCAN's structures, in our DFT code, 2 runs (120 atoms): 54 to 58 s each on one H100.", "PBEsol single points on r²SCAN's structures, in our DFT code (120 atoms): 1,057 s on 16 vCPUs (Intel Xeon).", "RPBE search for the perfect crystal's volume, in our DFT code (2 atoms): 7 s on 8 vCPUs (AMD EPYC).", "RPBE single points on r²SCAN's structures, in our DFT code, 2 runs (120 atoms): 42 to 46 s each on one H100.", "RPBE single points on r²SCAN's structures, in our DFT code (120 atoms): 2,223 s on 16 vCPUs (Intel Xeon)."]}